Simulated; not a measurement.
{"formula": "CaY2ZrO6", "space_group": "R3", "property": "surface energy and band edges", "of": {"face": "(1 1 -2 0)", "terminations": ["O, with 2 O at 0.47 Å beneath it as cut", "O, with O at 0.09 Å and O at 0.31 Å beneath it as cut"]}, "method": {"name": "r²SCAN on a slab, with HSE06 for the band edges that are marked so", "program": "dft", "known_error": "In our tests on ten faces, ionisation energies were on average 0.4 eV off in HSE06 and 0.8 in r²SCAN, and up to 1.1 and 1.7 too low (MgO), and seven faces' affinities 0.3 and 0.4 eV off on average, and up to 0.9 and 1.2; the surface energy is untested."}, "notes": ["The band edges are the crystal's own, and leave out the face's states in the gap, which either side may hold.", "The slab's two sides differ, so its energy and stress are their means, and any pair of numbers is in the order of the terminations.", "The slab is bare and stoichiometric. A learned potential (PET-OMat) chose its cut and starting positions, from which r²SCAN relaxed it, with its middle held. A reconstruction may have been missed.", "The remaining notes are on the crystal's structure and ground state.", "The gap in r²SCAN is typically 20 to 30% too narrow, by our tests."], "caution": "Some of these results are doubtful; see the notes after them.", "structure": {"cell": {"a": 5.707, "c": 14.949}, "sites": [["Ca", "3a", 0, 0, 0], ["Y", "3a", 0, 0, 0.2188], ["Y", "3a", 0, 0, 0.7207], ["Zr", "3a", 0, 0, 0.5086], ["O", "9b", 0.01, 0.3697, 0.7807], ["O", "9b", 0.0586, 0.6748, 0.2741]], "relaxed_in": "r²SCAN", "starting_structure": "a calculated one from the Alexandria database", "slab": {"atoms": 60, "thickness_A": 17.1, "surface_cell": {"a": 5.97, "b": 8.26, "gamma": 86.4}}}, "values": {"mean_surface_energy_J_per_m2": 1.34, "ionisation_energy_eV": [6.48, 6.59], "electron_affinity_eV": [1.3, 1.41], "ionisation_energy_hse06_eV": [7.19, 7.32], "electron_affinity_hse06_eV": [0.96, 1.09], "filled_surface_states_above_valence_top_eV": 0.54, "empty_surface_states_below_conduction_bottom_eV": 0.53, "mean_tensile_surface_stress_averaged_over_directions_N_per_m": 1.3, "outer_atoms_move_out_from_slab_middle_A": [{"O": -0.44}, {"O": -0.21}]}, "ground_state": {"method": "r²SCAN", "program": "dft", "energy_above_hull_meV_per_atom": 43, "magnetic_order": "none"}, "notes_on_the_results": {"notes": ["Relaxing forms new Y–O bonds of 2.20 Å in place of severed ones.", "It moves O atoms by up to 1.4 Å, so the values are of a face that has rearranged, and may no longer end as it was cut.", "The cut breaks 8.1 Y–O (2.20 to 2.37 Å), 4.1 Ca–O (2.29 to 2.46 Å) and 4.1 Zr–O (2.08 to 2.17 Å) bonds per nm², for the two new faces together."]}, "run_times": {"this_property": ["The learned potential PET-OMat, first guess at the structure, which DFT may not use (10 atoms): 9 s on 4 vCPUs (AMD EPYC).", "The learned potential PET-OMat, screening and relaxations of candidate slabs, 6 runs (at most 128 atoms): from 69 s (1 face) to 8.4 min (14 faces) on 16 vCPUs, summing to 18 min.", "r²SCAN single point, 17 runs: from 23 s (40 atoms, 12 k-points, cell with vacuum) to 4.7 min (90 atoms, 50 k-points, cell with vacuum) on 16 vCPUs, summing to 23 min.", "r²SCAN single point, 6 runs (10 atoms): from 16 s (80 k-points) to 23 s (108 k-points) on 4 vCPUs (Intel Xeon), summing to 2.0 min.", "r²SCAN relaxation in a fixed cell, 2 runs (6 k-points, cell with vacuum): 35 s (40 atoms, 6 steps) and 44 s (60 atoms, 7 steps) on 16 vCPUs (Intel Xeon).", "r²SCAN single point with band energies (60 atoms, 12 k-points, bands at 29 k-points, cell with vacuum): 41 s on 16 vCPUs (AMD EPYC).", "r²SCAN single point with band energies, 2 runs (10 atoms, bands at 1 k-point): 8 s (50 k-points) and 9 s (4×4×4 k-mesh) on 4 vCPUs (Intel Xeon).", "HSE06 single point with band energies (10 atoms, 50 k-points, bands at 6 k-points): 23 s on 16 vCPUs (Intel Xeon).", "HSE06 single point (40 atoms, 6 k-points, cell with vacuum): 38 s on 16 vCPUs (AMD EPYC).", "Together these used 12 vCPU-hours.", "These runs were for 7 cuts of its faces together."]}}